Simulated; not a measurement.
{"formula": "La3Ir7Zn2", "space_group": "R-3m", "property": "plasma frequency and Fermi velocity", "method": {"name": "r²SCAN", "program": "The DFT code and BoltzTraP2 26.3.1", "known_error": "In our tests on 28 metals, its plasma frequencies missed the measured ones by 13% in the median and were mostly too high, most of all in the magnets Fe and FeSn, at 1.7 and 2.6 times the measured."}, "notes": ["BoltzTraP2 interpolated the bands from 290 irreducible k-points. The sums over the Fermi surface are at 300 K, without spin–orbit coupling. The plasma frequency is Drude's, unscreened. All electrons are taken to have one mean free path λ, which isn't calculated. Correlations that make electrons heavier are left out."], "structure": {"cell": {"a": 5.48, "c": 25.194}, "sites": [["La", "3a", 0, 0, 0], ["La", "6c", 0, 0, 0.1399], ["Ir", "3b", 0, 0, 0.5], ["Ir", "18h", 0.1643, 0.8357, 0.2517], ["Zn", "6c", 0, 0, 0.3349]], "relaxed_in": "r²SCAN", "starting_structure": "a calculated one from the Alexandria database"}, "values": {"plasma_frequency_eV": 1.92, "rms_fermi_velocity_1e5_m_per_s": 2.66, "resistivity_times_mean_free_path_1e-16_ohm_m2": 38.1, "lowest_plasma_frequency_eV": 1.91, "highest_plasma_frequency_eV": 1.92, "resistivity_times_mean_free_path_along_best_axis_1e-16_ohm_m2": 35.9, "resistivity_times_mean_free_path_along_worst_axis_1e-16_ohm_m2": 43.5}, "ground_state": {"method": "r²SCAN", "program": "dft", "energy_above_hull_meV_per_atom": 0, "magnetic_order": "none"}, "notes_on_the_results": {"notes": ["The plasma frequency is 1.92 eV in the ab plane and 1.91 along c, with a root mean square of 1.92. On their own k-mesh, these sums have 0.36 states per eV and atom at the Fermi level.", "The resistivity times λ is 35.9 × 10⁻¹⁶ Ω m² in the ab plane and 43.5 along c, with a harmonic mean of 38.1."]}, "run_times": {"this_property": ["r²SCAN single point with band energies (12 atoms, 196 k-points, bands at 48 k-points): 21 s on 4 vCPUs (AMD EPYC).", "r²SCAN single point with band energies, 4 runs (12 atoms, 196 k-points): from 15 s (bands at 132 k-points) to 30 s (bands at 320 k-points) on 16 vCPUs (AMD EPYC), summing to 95 s.", "BoltzTraP2, band interpolation and Boltzmann transport, 3 runs (12 atoms, 8 bands): from 3 s (48 irreducible k-points) to 4 s (290 irreducible k-points) on 4 vCPUs (AMD EPYC), summing to 11 s.", "Together these used 27 vCPU-minutes."]}}